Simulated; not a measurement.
{"formula": "SrPdSn3", "space_group": "I4mm", "property": "Bader charges", "method": {"name": "r²SCAN, with Bader's analysis of the density", "program": "our DFT code", "known_error": "In our tests on over 100 crystals, our DFT code's and VASP's mean charges of an element differed by 0.01 e in the median, and by about 0.3 e at most, in perchlorates, where our DFT code's match a calculation with all the electrons."}, "notes": ["Sites are numbered by element in the order of the structure's list, and are given only where an element's atoms differ by 0.05 e or more.", "A Bader charge is not an oxidation state: in a salt it's usually smaller, and in an alloy it also counts how the atoms share the space.", "Our own script averages the atoms' charges, and gives any maximum of the density on a bond between two like atoms of a non-metal or metalloid to those atoms.", "Electrons between the atoms, as in an electride, count as an atom's unless the density has a maximum there.", "The values leave out spin–orbit coupling."], "structure": {"cell": {"a": 4.831, "c": 11.287}, "sites": [["Sr", "2a", 0, 0, 0], ["Pd", "2a", 0, 0, 0.3533], ["Sn", "2a", 0, 0, 0.5847], ["Sn", "4b", 0, 0.5, 0.2497]], "relaxed_in": "r²SCAN", "starting_structure": "a measured one from the Crystallography Open Database"}, "values": {"mean_charges_e": {"Sr": 1.42, "Pd": -0.94, "Sn": -0.16}, "charges_of_unlike_sites_e": {"Sn1": -0.4, "Sn2": -0.04}, "mean_basin_volumes_Å3": {"Sr": 21.0, "Pd": 24.9, "Sn": 28.6}}, "ground_state": {"method": "r²SCAN", "program": "our DFT code", "energy_above_hull_meV_per_atom": 0, "magnetic_order": "none"}, "run_times": {"this_property": ["Our DFT code, r²SCAN single point with Bader charges (5 atoms, 600 k-points): 16 s on 4 vCPUs (AMD EPYC)."]}}